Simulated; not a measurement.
{"formula": "C22H16Ag4N14O12", "space_group": "P-1", "property": "orbital make-up of the electronic states", "method": {"name": "r²SCAN+rVV10, with Löwdin's projections of the states", "program": "our DFT code", "known_error": "In our tests on 61 crystals, our DFT code and VASP agreed within 0.05 eV on a centre and 1 point on a share nine times in ten, but another choice of orbitals often changes a share by 10 to 60% of itself, and typically moves a centre by 0.1 eV, or by 0.3 for an early metal's d and 0.7 for a metal's p."}, "notes": ["Our DFT code projects the states on free atoms' orbitals, made orthogonal by Löwdin's method, and our own script averages over energy, so counts and shares are approximate.", "A shell's centre is the mean energy of the middle 80% of its filled states, over all its element's atoms, and its marks are the means around their 10% and 90% points. Its count includes its share of the bonds, so a formally empty shell has one too.", "Energies are from the valence-band top, and states are counted down to −12 eV. A shell may have gaps between its marks, so its centre is a mean and needn't be a level. Weight in a distant band can pull a mark far out, and the centre too.", "The shares of the highest filled and the lowest empty state are means over any states that are degenerate with them. Those within 0.3 eV can differ, since a flatter band nearby can outweigh that state.", "The rest of the states lies in shells that aren't named, such as most elements' outer s, or in no orbital, as between the atoms. Most metals' empty p shells aren't projected on, so their neighbours' counts and shares take in part of that weight.", "The remaining notes are on the crystal's structure and ground state.", "r²SCAN+rVV10 puts Cu's and Ag's filled d levels too high, so such a compound's gap is typically 0.6 to 1.1 eV too narrow, and can close."], "caution": "Some of these results are doubtful; see the notes after them.", "values": {"filled_shells": {"Ag 4d": {"electrons_per_atom": 9.8, "centre_eV": -2.17, "lower_mark_eV": -3.7, "upper_mark_eV": -0.6}, "C 2p": {"electrons_per_atom": 2.1, "centre_eV": -5.95, "lower_mark_eV": -10.4, "upper_mark_eV": -1.7}, "O 2p": {"electrons_per_atom": 4.6, "centre_eV": -3.74, "lower_mark_eV": -7.2, "upper_mark_eV": -1.4}, "N 2p": {"electrons_per_atom": 3.5, "centre_eV": -5.35, "lower_mark_eV": -10.4, "upper_mark_eV": -1.4}, "H 1s": {"electrons_per_atom": 0.6, "centre_eV": -7.0, "lower_mark_eV": -10.3, "upper_mark_eV": -3.3}}, "shares_within_0.3_eV_of_the_valence_band_top_percent": {"Ag 4d": 52, "N 2p": 20, "O 2p": 10, "C 2p": 6, "H 1s": 1, "the rest": 11}, "shares_within_0.3_eV_of_the_conduction_band_bottom_percent": {"C 2p": 66, "N 2p": 27, "Ag 4d": 1, "O 2p": 1, "the rest": 6}, "shares_of_the_highest_filled_state_percent": {"Ag 4d": 50, "N 2p": 20, "O 2p": 14, "C 2p": 5, "H 1s": 1, "the rest": 10}, "shares_of_the_lowest_empty_state_percent": {"C 2p": 64, "N 2p": 30, "Ag 4d": 1, "the rest": 5}}, "structure": {"cell": {"a": 6.54, "b": 10.419, "c": 11.444, "alpha": 64.71, "beta": 88.67, "gamma": 72.2}, "sites": [["Ag", "2i", 0.1327, 0.2982, 0.4444], ["Ag", "2i", 0.2535, 0.4675, 0.5594], ["C", "2i", 0.1751, 0.8901, 0.411], ["C", "2i", 0.2226, 0.7995, 0.6336], ["C", "2i", 0.2304, 0.4314, 0.1703], ["C", "2i", 0.2451, 0.174, 0.7648], ["C", "2i", 0.2475, 0.0845, 0.9985], ["C", "2i", 0.254, 0.3359, 0.8575], ["C", "2i", 0.2588, 0.5836, 0.2677], ["C", "2i", 0.2664, 0.6748, 0.0354], ["C", "2i", 0.32, 0.9669, 0.3962], ["C", "2i", 0.3688, 0.8732, 0.6268], ["C", "2i", 0.4222, 0.9596, 0.5058], ["O", "2i", 0.2036, 0.3171, 0.1755], ["O", "2i", 0.239, 0.1445, 0.6718], ["O", "2i", 0.2493, 0.9848, 0.1072], ["O", "2i", 0.26, 0.4569, 0.8489], ["O", "2i", 0.2736, 0.6121, 0.3626], ["O", "2i", 0.2796, 0.7718, 0.9291], ["N", "2i", 0.1263, 0.8069, 0.5276], ["N", "2i", 0.2379, 0.4554, 0.2781], ["N", "2i", 0.2445, 0.0652, 0.888], ["N", "2i", 0.2493, 0.2231, 0.9785], ["N", "2i", 0.2514, 0.3082, 0.7522], ["N", "2i", 0.2544, 0.5397, 0.0525], ["N", "2i", 0.2601, 0.6944, 0.1466], ["H", "2i", 0.0933, 0.8962, 0.3271], ["H", "2i", 0.1786, 0.733, 0.7265], ["H", "2i", 0.2472, 0.9617, 0.8976], ["H", "2i", 0.2424, 0.2491, 0.0565], ["H", "2i", 0.2521, 0.5181, 0.9726], ["H", "2i", 0.2669, 0.7952, 0.1392], ["H", "2i", 0.3489, 0.032, 0.2987], ["H", "2i", 0.4375, 0.8625, 0.7165]], "relaxed_in": "r²SCAN+rVV10", "starting_structure": "a measured one from the Crystallography Open Database"}, "ground_state": {"method": "r²SCAN+rVV10", "program": "our DFT code", "energy_above_hull_meV_per_atom": 107, "magnetic_order": "none"}, "notes_on_the_results": {"notes": ["What a shell has below the lowest energy that is counted, as in the 2s bands of N, O and F, is left out, so its count can be short. That limit may run through a band here, so the marks and centres of C 2p, N 2p and H 1s may depend on it.", "The remaining notes are on the crystal's structure and ground state.", "Its volume ends 6% smaller than in the measured structure from which it began. The calculation leaves out thermal and zero-point expansion."]}, "run_times": {"this_property": ["Our DFT code, r²SCAN+rVV10 single point with density of states (68 atoms, 36 k-points, 378-point k-mesh for the density of states): 5.8 min on 16 vCPUs (AMD EPYC)."]}}